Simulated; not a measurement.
{"formula": "CsSrYCl6", "space_group": "P312", "property": "electric field gradients and quadrupole couplings", "method": {"name": "r²SCAN+rVV10", "program": "dft", "known_error": "In our tests on 74 crystals, 83 quadrupole couplings of various elements lay typically 10% from the measured ones, and within 25% four times in five, though small ones can be far off."}, "notes": ["The gradients are for atoms at rest. Vzz is the tensor's principal value of largest size. A coupling is the size of eQVzz/h, for the isotope's tabulated quadrupole moment Q (Stone, IAEA, INDC(NDS)-0833, 2021).", "The remaining notes are on the crystal's structure and ground state.", "The gap of a halide in r²SCAN+rVV10 is typically 25 to 35% too narrow, by our tests."], "values": {"sites": {"Cs": {"Vzz_1e21_V_per_m2": -0.24, "asymmetry": 0.0, "isotope": "133Cs", "quadrupole_coupling_size_MHz": 0.02, "highest_NQR_line_MHz": 0.004}, "Sr": {"Vzz_1e21_V_per_m2": 1.86, "asymmetry": 0.0, "isotope": "87Sr", "quadrupole_coupling_size_MHz": 13.7, "highest_NQR_line_MHz": 2.28}, "Y": {"Vzz_1e21_V_per_m2": -0.57, "asymmetry": 0.0}, "Cl": {"Vzz_1e21_V_per_m2": 3.13, "asymmetry": 0.59, "Vzz_axis": "towards a neighbouring Y", "isotope": "35Cl", "quadrupole_coupling_size_MHz": 6.17, "highest_NQR_line_MHz": 3.26}}}, "structure": {"cell": {"a": 7.334, "c": 7.071}, "sites": [["Cs", "1a", 0, 0, 0], ["Sr", "1d", "1/3", "2/3", 0.5], ["Y", "1f", "2/3", "1/3", 0.5], ["Cl", "6l", 0.3924, 0.024, 0.7176]], "relaxed_in": "r²SCAN+rVV10", "starting_structure": "a calculated one from the Alexandria database"}, "ground_state": {"method": "r²SCAN+rVV10", "program": "dft", "energy_above_hull_meV_per_atom": 62, "magnetic_order": "none"}, "notes_on_the_results": {"notes": ["By Löwdin's projections, Cl's p orbital along the axis of Vzz holds 1.79 electrons, and the two across it 1.85 each on average. These counts move charge from anions to cations, so they compare only between sites with like neighbours, and to about 0.03 electron. In our tests an imbalance of under 0.2 electron followed the gradient poorly."]}, "run_times": {"this_property": ["r²SCAN+rVV10 single point with electric field gradients (9 atoms, 150 k-points): 29 s on 4 vCPUs (Intel Xeon).", "r²SCAN+rVV10 single point (9 atoms, 150 k-points): 35 s on 4 vCPUs (Intel Xeon).", "Together these used 4.3 vCPU-minutes."]}}